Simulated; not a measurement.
{"formula": "CdSb", "space_group": "Pbca", "property": "the electronic and static permittivities, Born charges and optical vibrations at Γ", "method": {"name": "the dielectric response, starting from the crystal as relaxed in r²SCAN+D4", "program": "our DFT code", "run_in": "r²SCAN+D4", "as_run": ["Our DFT code calculated the response to a field by perturbation theory in r²SCAN, and the vibrations at Γ from displacements in r²SCAN+D4, for the relaxed crystal."], "by_quantity": ["birefringence: r²SCAN, of the electrons alone, at long wavelengths; in size", "electronic permittivity: r²SCAN", "refractive index: r²SCAN, of the electrons alone, at long wavelengths"], "in_general": "Perturbation theory gives the electronic permittivity and, except in most magnets, the Born charges. Where it can't take the ground state's functional, another stands in. Harmonic vibrations give the ions' part. Against measurements, r²SCAN's electronic permittivity was typically 5% off (HSE06's 2%), at worst 31% high or 66% low, and the top frequency 3%. Across 120 crystals, r²SCAN's static permittivity was typically 4% off below 20, and 21% above. Our DFT code gives the electrons' response and force constants. A repeat uses VASP. Our own scripts take slopes where runs give only forces or Berry phases, impose symmetry and sum rules, find the modes, and apply Gonze and Lee's formulas.", "caveats": ["In our tests r²SCAN's ε∞ was 7% above measurement in GaAs, but 29% in Cu₂O, whose band edge has d states."]}, "notes": ["Our DFT code calculated the response to a field by perturbation theory in r²SCAN, and the vibrations at Γ from displacements in r²SCAN+D4, for the relaxed crystal."], "caution": "Some of these results are doubtful; see the notes after them.", "values": {"electronic_permittivity": "20.43 (in r²SCAN)", "static_permittivity": 29.2, "refractive_index": "4.52 (in r²SCAN)", "birefringence": "0.207 (in r²SCAN)", "lowest_optical_vibration_at_Γ_in_cm⁻¹": 28, "highest_vibration_at_Γ_without_the_longitudinal_shift_in_cm⁻¹": 175, "highest_vibration_at_Γ_with_the_longitudinal_shift_in_cm⁻¹": 175}, "structure": {"cell": {"a": 6.506, "b": 8.291, "c": 8.591}, "sites": [["Cd", "8c", 0.0456, 0.1206, 0.1334], ["Sb", "8c", 0.1395, 0.5739, 0.8968]], "relaxed_in": "r²SCAN+D4", "starting_structure": "a measured one from the Crystallography Open Database"}, "notes_on_the_results": {"notes": ["Electronic permittivity ε∞, with the ions held: 21.46 along a, 19.59 along b and 20.25 along c, with a mean of 20.43. Well below the gap and above the vibrations, the mean gives a refractive index of 4.520, and the birefringence is 0.207. In r²SCAN, whose gaps are usually too narrow, the least direct gap is only 0.59 eV, so the index and the figures that follow from it may be too large. In our tests r²SCAN's ε∞ was 7% above measurement in GaAs, but 29% in Cu₂O, whose band edge has d states.", "Born charges in e, as means over directions: Cd +2.33 (principal values +1.67, +2.56 and +2.75), Sb −2.33 (principal values −3.09, −2.70 and −1.18).", "Static permittivity, with the ions free and the cell held: 29.8 along a, 29.6 along b and 28.1 along c, with a mean of 29.2. Of the 8.75 that the ions add to the mean, 2.24 comes from the vibration at 29 cm⁻¹ (kinetic energy 81% Cd and 19% Sb), 1.31 from that at 53 cm⁻¹ (64% Sb and 36% Cd) and 0.97 from that at 46 cm⁻¹ (69% Sb and 31% Cd). The polar vibrations' mean frequency, weighted by what each adds and taken over inverse squares, is 47 cm⁻¹.", "Optical vibrations at Γ, without the longitudinal shift, run from 28 to 175 cm⁻¹, and number 45. The lowest one's kinetic energy is 61% Cd and 39% Sb, and the highest one's 87% Sb and 13% Cd. With the field that a long polar wave brings, the polar vibrations reach 172 cm⁻¹ at most, so the highest frequency is still the 175 of one that isn't polar."], "on_the_method": {"caveats": ["In r²SCAN, whose gaps are usually too narrow, the least direct gap is only 0.59 eV, so the index and the figures that follow from it may be too large."]}}, "run_times": {"this_calculation": ["Our DFT code, r²SCAN+D4 finite-difference Γ-point phonons with their ground state (16 atoms, 96 k-points): 3.3 min on 16 vCPUs (AMD EPYC).", "Our DFT code, r²SCAN DFPT permittivity and Born charges with their ground state (16 atoms, 96 k-points, 2,016-point k-mesh for the field's response in a reduced basis): 8.2 min on 32 vCPUs (AMD EPYC).", "Together these used 5.2 vCPU-hours."]}}